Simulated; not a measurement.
{"formula": "Ba2Pt6BAs", "space_group": "R-3m", "property": "optical response and colour of a metal", "method": {"name": "r²SCAN", "program": "dft", "known_error": "In our tests on 21 metals, its reflectance near 633 nm missed the measured one by 4 percentage points in the median, but by 19 to 28 in copper, TiN and AuAl₂, and in an earlier test by 38 in VN."}, "notes": ["The spectrum is that of independent particles, without local fields or spin–orbit coupling. The free electrons' damping isn't calculated, but taken as 0.1 eV. The transitions between bands are smeared by 0.1 eV, and their lifetimes, which would smooth peaks and dips, are left out.", "A reflectance is a flat surface's at normal incidence, and the colour is that of its mirror reflection in daylight. They and ε are means over polarisations. The film is free-standing and has that mean ε, and the sunlight is AM1.5G. The sphere is far smaller than the wavelength, and a value for a range is a mean over photon energy.", "The lowest plasmon is taken as the first energy at which ε₁ rises through zero with an ε₂ under 2, or under 5 if that zero is sharp. The strongest peak of energy loss can lie far higher. Over 8 eV ε₁ often grazes zero, so the plasmon can be many eV wide, and another zero could have counted. Its energy hasn't been tested against measurement."], "values": {"unscreened_plasma_energy_of_free_electrons_eV": 2.14, "least_unscreened_plasma_energy_over_polarisations_eV": 1.56, "polarisation_of_plasmon_and_onset": "across c", "lowest_plasmon_eV": 11.82, "interband_onset_eV": null, "reflectance_percent": {"450 nm": 48, "550 nm": 55, "633 nm": 55, "650 nm": 55}, "permittivity_at_633_nm": {"ε1": 2.3, "ε2": 21}, "interband_ε2": {"0.5 eV": 93, "0.75 eV": 38, "1 eV": 25, "1.25 eV": 22, "1.5 eV": 20, "2 eV": 21, "3 eV": 10, "5 eV": 5.6}, "colour_CIELAB": {"L*": 79, "a*": -2, "b*": 6, "C*": 6}, "sunlight_absorbed_by_an_opaque_piece_percent": 44, "daylight_through_a_10_nm_film_percent": 24, "width_of_hyperbolic_range_eV": 0.0, "absorption_of_a_small_sphere_in_water_um2_per_um3": {"400 to 700 nm": 19, "700 to 1350 nm": 5.6}, "mean_interband_ε2_from_800_to_2500_nm": 34}, "structure": {"cell": {"a": 6.272, "c": 17.265}, "sites": [["Ba", "6c", 0, 0, 0.2121], ["Pt", "18h", 0.148, 0.852, 0.6137], ["B", "3a", 0, 0, 0], ["As", "3b", 0, 0, 0.5]], "relaxed_in": "r²SCAN", "starting_structure": "a calculated one from the Alexandria database"}, "ground_state": {"method": "r²SCAN", "program": "dft", "energy_above_hull_meV_per_atom": 70, "magnetic_order": "none"}, "notes_on_the_results": {"notes": ["The free electrons' plasma energy is 2.14 eV (2.4 across c and 1.6 along c). The plasmon is given for light polarised across c, where the crystal conducts best. That polarisation's ε₁ first rises through zero at 4.31 eV, but with an ε₂ of 6.3 that is too damped to count as a plasmon. The lowest zero that is sharp, or has little loss, is the plasmon at 11.82 eV.", "For light polarised across c, the ε₂ of the transitions between bands is already over 1 at 0.3 eV, the lowest energy that is looked at, so no onset is given. A clear window, in which it stays under 1 just above the plasmon, is looked for only where the plasmon lies under 5 eV.", "At 633 nm, by axis, ε is −3.1 + 18i across c and 13 + 26i along c. Depending on the polarisation, it reflects 56% across c and 53% along c, a contrast of 3 points.", "The absorption of a small sphere of it in water has no strong, clear peak between 0.5 and 5 eV, but rises to 61 μm² per μm³ by 5 eV. The sphere's plasmon needs ε₁ near −3.5 and a small ε₂.", "From 0.3 eV, the lowest energy that is looked at, to 2.43 eV, ε₁ is negative for one polarisation and positive for another, and that is the widest of several such stretches. But to count as hyperbolic it has to be larger in size than ε₂ in both, and no such range is 0.05 eV wide. Within that stretch it comes nearest at 0.68 eV, where ε is −44 + 57i across c and 8.0 + 36i along c.", "The remaining notes are on the crystal's structure and ground state.", "The crystal's relaxation began in space group C2/m with 10 atoms in the primitive cell, and ended within 0.03 Å of the higher symmetry of space group R-3m."]}, "run_times": {"this_property": ["r²SCAN single point with independent-particle optics (10 atoms, 336 k-points, 172 bands, k·p interpolation between the k-points): 64 s on 16 vCPUs (AMD EPYC)."]}}